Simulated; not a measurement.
{"title": "Selective deposition: the packing of a layer of BuCHCH₂ [1-hexene] on bare Cu(111)", "series": [{"series": "Selective deposition: a layer of BuCHCH₂ [1-hexene] on each surface", "what_changes": "the surface"}, {"series": "Selective deposition: a layer of each inhibitor on bare Cu(111)", "what_changes": "the inhibitor"}], "layer": "a layer of C₆H₁₁ from BuCHCH₂, held by C–Cu bonds", "equation": "BuCHCH₂ → C₆H₁₁* + ½ H₂", "notation": "A star marks what is bound to the surface.", "method": {"slab": "The slab was cut from the bulk crystal, with 4 atomic layers. The lowest 2 are held at the bulk's places. Its pattern was then repeated in a wider cell. For this record DFT relaxed all but the 54 held atoms of the slab's 108 (Cu₁₀₈), in a periodic cell of 13.08 by 13.08 Å at 120° (1.48 nm²) that is 27.5 Å high.", "dft": "Plane-wave PAW DFT, with a cutoff of 510 eV (around which the plane waves fade out), a 2×2 mesh of k-points shifted from Γ by 0.5 and 0.5 of a step, Gaussian smearing of 0.2 eV and a dipole correction. Each gas is one molecule in a box, at the same cutoff. Structures were converged on r²SCAN+rVV10's own forces, nearly always to 0.04 eV/Å, and to 0.1 unless a doubt says otherwise, by our optimiser, in which a learned potential only chooses the next point. Each energy is then a single point with a search for lower electronic states, magnetic ones included. The values in optB88-vdW, rev-vdW-DF2 and RPBE are such single points on r²SCAN+rVV10's structures, and not those methods' own minima or saddles. RPBE has no dispersion term, so can put a state that dispersion binds, as it does a large adsorbed molecule, far too high.", "form": "Its form is the product of a first reaction on the clean face: scission of one of its C–H bonds. The hydrogen that it leaves on the face is taken to go as H₂, with no barrier calculated. The fragment may well go on to lose more, which this layer leaves out.", "search": "Molecules were added one at a time, from 501 starts in all, which the potential PET-MAD (PET-MAD-S 1.6, learned from r²SCAN without spin), with D3(BJ) added, relaxed and ranked. The molecules could change their sites, and evenly spaced starts were tried too. The best were also annealed from 450 K with a second learned potential. At each listed coverage DFT took a few steps from the best few of each search, and relaxed the lowest. A lower packing may exist."}, "known_errors": ["This method's transition states missed our check against measurements: r²SCAN+rVV10 put 18 of 19, mostly of small molecules on silicon and metals, lower against the gas than experiments do, and was off by 0.38 eV on average (76% of their mean size, or 3.7 decades in a rate at 250 °C), and rev-vdW-DF2 by 0.30 eV (59%). A second check judged r²SCAN+rVV10's mean errors by pass marks that we fixed beforehand. Its measurements are mostly of small molecules, and its desorptions mostly of weakly bound ones, near 200 K. The 55 free-energy barriers to desorption from metals were 22% off, mostly too high, which passes, but is no better than guessing one value for all (rev-vdW-DF2 was 30% off, mostly too low, and misses). Without Au and Ag r²SCAN+rVV10's error is 32%, which would miss. The 31 on bare oxides and graphite were 18% off, which passes (rev-vdW-DF2 was 29% off, and misses). The 20 prefactors of desorption were 1.5 decades off, mostly too high, which only just passes, but is no better than guessing one value for all. The 16 free-energy barriers to a first reaction on metals were 26% off, mostly too low, which misses (rev-vdW-DF2 was 26% off, mostly too low, and misses). The 14 free-energy barriers to a layer's decomposition on metals were 51% off, mostly too high, which misses, and is no better than guessing one value for all (rev-vdW-DF2 was 50% off, and misses). The worst was four times too high, in a perfect layer that left its fragments no free site, and 3 more layers gave no value. The 10 chances that a precursor reacts at a collision were 4.2 decades off, too high in 8, which misses, and is no better than guessing one value for all (rev-vdW-DF2 was 4.0 decades off, too high in 8, and misses). About half of those references are our estimates from the dose that saturates a face, whereas the calculation is for its best site. The 12 chances that H₂ or CH₄ reacts at a collision with a metal were 1.6 decades off, too high in 12, which passes (rev-vdW-DF2 was 1.0 decades off, too high in 10, and passes). The 43 full layers' densities were 27% off, which misses. On metals the outcome was right for 42 of 43 molecules that react on heating, and 18 of 27 that leave whole, which misses. Another 5 of its slowest cases hadn't ended. No rate was checked for a precursor of Mo, Ru or Hf, on a native oxide, or for any precursor on a layer.", "Of 30 random early layers that were searched again, twice as hard and from another seed, 28 (nine on conductors) were compared in r²SCAN+rVV10, as the other two had since been given another form. The full layer's count changed in 10 (36%), by one molecule in seven and by two in three, so its density is rough. At the same coverage the mean energy of adding moved by 0.05 eV on average (4% of its mean size), either way. The first molecule's moved by over 0.1 eV in five, and by 0.69 eV (32%) at most.", "Every molecule takes one form, that of the first on the clean face, and counts only if it lies about as close to the face as that. Later reactions, such as further bonds to the face or cross-links, are left out, as are the barriers to adding each molecule. The cell holds a whole number of molecules, so the density comes in steps of 0.67 per nm². A real layer has disorder and gaps that so small a cell can't show.", "Energies are electronic ones, extrapolated to no smearing, with no zero-point, thermal or entropy terms and no spin–orbit coupling. They hold for this slab and coverage, and the slab's size wasn't varied for this case.", "These are calculated steps on ideal slabs, and no forecast of whether or where a film grows, even where the methods agree. A rule that we built on such steps called 22 of 50 published cases of selective deposition rightly (44%), where always saying “no selectivity” gets 25."], "coverages": {"about": "An energy of adding is the equation's, for each molecule that was added since the row before, and is negative where that is favourable. Heights are those of each molecule's top atom above the clean face's four highest heavy atoms. The hidden share and the widest opening (a circle's diameter) are of the molecules' van der Waals spheres, seen from straight above. The spacing is the mean distance to the nearest molecule's foot. Charges are Bader's, for each molecule's largest fragment. All but the energies are r²SCAN+rVV10's.", "in_order": [{"molecules": 0, "per_nm2": 0.0, "dipole_e_Å": 0.01, "work_function_eV": 4.95}, {"molecules": 1, "per_nm2": 0.7, "energy_of_adding_eV": {"r²SCAN+rVV10": -0.36, "rev-vdW-DF2": -0.03, "optB88-vdW": -0.07, "RPBE": 1.41}, "bonds_to_the_face": {"C–Cu": {"for_each_molecule": 2.0, "mean_Å": 2.11}}, "heights_Å": [4.5], "spacing_Å": 13.1, "hidden_share": 0.27, "widest_opening_Å": 8.4, "charge_e": -0.26, "dipole_e_Å": 0.51, "work_function_eV": 4.34}, {"molecules": 2, "per_nm2": 1.3, "bonds_to_the_face": {"C–Cu": {"for_each_molecule": 2.0, "mean_Å": 2.11}}, "heights_Å": [4.5, 4.6], "spacing_Å": 6.1, "hidden_share": 0.54, "widest_opening_Å": 6.2, "charge_e": -0.3, "dipole_e_Å": 0.84, "work_function_eV": 3.93}, {"molecules": 3, "per_nm2": 2.0, "bonds_to_the_face": {"C–Cu": {"for_each_molecule": 2.0, "mean_Å": 2.12}}, "heights_Å": [4.5, 4.5, 4.8], "spacing_Å": 5.8, "hidden_share": 0.8, "widest_opening_Å": 2.4, "charge_e": -0.33, "dipole_e_Å": 1.07, "work_function_eV": 3.66}, {"molecules": 4, "per_nm2": 2.7, "is": "the full layer", "bonds_to_the_face": {"C–Cu": {"for_each_molecule": 2.0, "mean_Å": 2.12}}, "heights_Å": [5.8, 5.9, 6.1, 6.2], "spacing_Å": 5.2, "hidden_share": 0.89, "widest_opening_Å": 2.5, "charge_e": -0.33, "dipole_e_Å": 1.15, "work_function_eV": 3.57}, {"molecules": 5, "per_nm2": 3.4, "is": "one more than the full layer", "bonds_to_the_face": {"C–Cu": {"for_each_molecule": 2.4, "mean_Å": 2.16}}, "heights_Å": [5.1, 6.0, 6.0, 6.1, 7.1], "spacing_Å": 4.2, "hidden_share": 0.96, "widest_opening_Å": 1.0, "charge_e": -0.35, "dipole_e_Å": 1.19, "work_function_eV": 3.51}]}, "full_layer": {"criterion": "By our own criterion the layer is full once further molecules would each gain over 0.5 eV less than the first, on average. That is the least limit that we use.", "molecules": 4, "per_nm2": 2.7, "count_by_each_method_among_the_listed_coverages": {"r²SCAN+rVV10": 4, "rev-vdW-DF2": 4, "optB88-vdW": 4, "RPBE": 4}}, "values": [{"quantity": "the energy of adding the first molecule", "eV": {"r²SCAN+rVV10": -0.36, "rev-vdW-DF2": -0.03, "optB88-vdW": -0.07, "RPBE": 1.41}, "agreement": "The slab's 3 methods with dispersion agree on the sign, and span 0.33 eV, or 92% of r²SCAN+rVV10's value. RPBE, without dispersion, has the opposite sign to r²SCAN+rVV10."}, {"quantity": "the mean energy of adding a molecule, up to the full layer", "eV": {"r²SCAN+rVV10": -0.25, "rev-vdW-DF2": 0.02, "optB88-vdW": -0.06, "RPBE": 1.44}, "agreement": "The slab's 3 methods with dispersion lie on both sides of zero, and span 0.27 eV, or 108% of r²SCAN+rVV10's value. RPBE, without dispersion, has the opposite sign to r²SCAN+rVV10."}], "notes": ["On a 3×3 mesh of k-points, r²SCAN+rVV10 moves the first molecule's energy by -0.05 eV (13%).", "On a 3×3 mesh of k-points, r²SCAN+rVV10 moves the full layer's mean energy by -0.04 eV (15%)."], "structure": {"about": "The full layer as r²SCAN+rVV10 relaxed it, in Å, without the hydrogens on carbon. The vacuum lies along +z.", "cell_in_the_plane": [[13.08, 0.0], [-6.54, 11.33]], "molecules": ["C 0.75 3.59 14.34; C 1.64 2.48 14.35; C 3.04 2.48 14.45; C 3.78 3.67 15.01; C 3.75 3.72 16.54; C 4.50 2.57 17.20", "C 7.17 0.10 14.34; C 6.66 -1.23 14.35; C 7.38 -2.43 14.44; C 8.79 -2.43 14.97; C 8.89 -2.17 16.48; C 8.24 -3.26 17.32", "C 7.45 5.01 14.31; C 8.29 3.85 14.36; C 9.69 3.84 14.44; C 10.46 5.05 14.92; C 10.48 5.17 16.44; C 11.36 6.32 16.90", "C -3.83 8.82 14.32; C -4.69 9.96 14.39; C -6.09 9.95 14.48; C -6.83 8.73 14.95; C -6.75 8.54 16.47; C -7.44 7.26 16.92"], "atoms_of_the_face_that_they_are_bonded_to": "Cu 0.68 3.80 12.28; Cu 2.94 2.49 12.30; Cu 7.23 5.06 12.26; Cu -5.86 10.08 12.31; Cu 9.48 3.74 12.30; Cu -3.62 8.76 12.27; Cu 7.27 0.05 12.27; Cu 0.73 8.76 12.30"}, "notes_on_the_results": {"doubts": ["At 200 °C, with the inhibitor at 100 Pa and what it gives off at 0.1 Pa, this layer's free energy is about 1.0 eV a cell above that of the clean face, by r²SCAN+rVV10 and a lone molecule's thermal terms. So it would fill only with more of the inhibitor, or less of that gas."]}, "run_times": ["search for a layer's packing with the learned potential PET-MAD and D3(BJ), 8 runs (125 to 244 atoms): 387 to 1,118 s each on 32 vCPUs (AMD EPYC).", "r²SCAN+rVV10 relaxation, with the learned potential PET-MAD choosing the steps, 3 runs (108 to 159 atoms): 111 to 501 s each on 16 vCPUs (Intel Xeon).", "r²SCAN+rVV10 single point, with a search for lower electronic states, 10 runs (108 to 227 atoms): 953 to 2,556 s each on 16 vCPUs (AMD EPYC, Intel Xeon).", "anneals by molecular dynamics, and relaxations with a learned potential, and not DFT, 7 runs (125 to 227 atoms): 123 to 208 s each on one shared H100.", "r²SCAN+rVV10 start of a relaxation, with the learned potential PET-MAD choosing the steps, 35 runs (125 to 227 atoms): 152 to 1,162 s each on 16 vCPUs (AMD EPYC, Intel Xeon).", "r²SCAN+rVV10 relaxation of a molecule in the DFT code, with the learned potential PET-MAD choosing the steps, 2 runs (2 to 18 atoms): 13 to 35 s each on 8 vCPUs (AMD EPYC, Intel Xeon).", "r²SCAN+rVV10 single point of a molecule in the DFT code, with a search for lower electronic states, 2 runs (2 to 18 atoms): 14 to 77 s each on 8 vCPUs (AMD EPYC, Intel Xeon).", "search for a layer's weakest molecule with the learned potential PET-MAD and D3(BJ) (176 atoms): 69 s on 16 vCPUs (AMD EPYC).", "rev-vdW-DF2 single point, with a search for lower electronic states, 7 runs (108 to 193 atoms): 415 to 1,254 s each on 16 vCPUs (AMD EPYC, Intel Xeon).", "optB88-vdW single point, with a search for lower electronic states, 7 runs (108 to 193 atoms): 437 to 1,499 s each on 16 vCPUs (AMD EPYC, Intel Xeon).", "RPBE single point, with a search for lower electronic states, 7 runs (108 to 193 atoms): 468 to 1,788 s each on 16 vCPUs (AMD EPYC, Intel Xeon).", "rev-vdW-DF2 single point of a molecule in the DFT code, with a search for lower electronic states, 2 runs (2 to 18 atoms): 14 to 19 s each on 8 vCPUs (AMD EPYC).", "optB88-vdW single point of a molecule in the DFT code, with a search for lower electronic states, 2 runs (2 to 18 atoms): 14 to 20 s each on 8 vCPUs (AMD EPYC).", "RPBE single point of a molecule in the DFT code, with a search for lower electronic states, 2 runs (2 to 18 atoms): 7 to 11 s each on 8 vCPUs (AMD EPYC).", "r²SCAN+rVV10 single point, with a search for lower electronic states, 3 runs (108 to 176 atoms): 650 to 3,305 s each on 32 vCPUs (AMD EPYC, Intel Xeon)."]}